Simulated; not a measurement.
{"formula": "C4H3NO3", "space_group": "P2_1/c", "property": "electric field gradients and quadrupole couplings", "method": {"name": "r²SCAN+rVV10", "program": "dft", "known_error": "In our tests on 74 crystals, 83 quadrupole couplings of various elements lay typically 10% from the measured ones, and within 25% four times in five, though small ones can be far off."}, "notes": ["The gradients are for atoms at rest. Vzz is the tensor's principal value of largest size. A coupling is the size of eQVzz/h, for the isotope's tabulated quadrupole moment Q (Stone, IAEA, INDC(NDS)-0833, 2021). A site's number counts its element's sites in the structure's order.", "Our tests had no ²H, and no ¹⁴N in a molecule. Where water or a CH₃, NH₃ or NH₄ group turns, a measured coupling is an average, and can be far smaller.", "The remaining notes are on the crystal's structure and ground state.", "In a crystal of molecules, the gap in r²SCAN+rVV10 was typically 35 to 45% narrower than by G₀W₀ in our tests."], "values": {"sites": {"C1": {"Vzz_1e21_V_per_m2": -2.46, "asymmetry": 0.61}, "C2": {"Vzz_1e21_V_per_m2": -4.05, "asymmetry": 0.75}, "C3": {"Vzz_1e21_V_per_m2": -1.23, "asymmetry": 0.66}, "C4": {"Vzz_1e21_V_per_m2": -4.23, "asymmetry": 0.22}, "H1": {"Vzz_1e21_V_per_m2": 2.85, "asymmetry": 0.19, "isotope": "2H", "quadrupole_coupling_size_MHz": 0.197, "highest_NQR_line_MHz": 0.157}, "H2": {"Vzz_1e21_V_per_m2": 2.72, "asymmetry": 0.05, "isotope": "2H", "quadrupole_coupling_size_MHz": 0.188, "highest_NQR_line_MHz": 0.143}, "H3": {"Vzz_1e21_V_per_m2": 2.85, "asymmetry": 0.07, "isotope": "2H", "quadrupole_coupling_size_MHz": 0.197, "highest_NQR_line_MHz": 0.152}, "O1": {"Vzz_1e21_V_per_m2": -12.7, "asymmetry": 0.54, "isotope": "17O", "quadrupole_coupling_size_MHz": 7.85, "highest_NQR_line_MHz": 2.24}, "O2": {"Vzz_1e21_V_per_m2": 15.1, "asymmetry": 0.11, "isotope": "17O", "quadrupole_coupling_size_MHz": 9.36, "highest_NQR_line_MHz": 2.8}, "O3": {"Vzz_1e21_V_per_m2": -13.9, "asymmetry": 0.1, "isotope": "17O", "quadrupole_coupling_size_MHz": 8.59, "highest_NQR_line_MHz": 2.57}, "N": {"Vzz_1e21_V_per_m2": -5.99, "asymmetry": 0.51, "Vzz_axis": "at 89° to the line to its nearest atom, an H", "isotope": "14N", "quadrupole_coupling_size_MHz": 2.96, "highest_NQR_line_MHz": 2.6}}}, "structure": {"cell": {"a": 7.416, "b": 5.567, "c": 10.374, "beta": 103.52}, "sites": [["C", "4e", 0.1538, 0.2107, 0.1417], ["C", "4e", 0.2458, 0.0159, 0.4921], ["C", "4e", 0.3348, 0.6288, 0.091], ["C", "4e", 0.3437, 0.5619, 0.2248], ["H", "4e", 0.0894, 0.1708, 0.9416], ["H", "4e", 0.2372, 0.5223, 0.8886], ["H", "4e", 0.4043, 0.7099, 0.5707], ["O", "4e", 0.0725, 0.0338, 0.168], ["O", "4e", 0.2436, 0.1477, 0.7415], ["O", "4e", 0.4234, 0.6586, 0.3264], ["N", "4e", 0.1596, 0.2211, 0.5169]], "relaxed_in": "r²SCAN+rVV10", "starting_structure": "a measured one from the Crystallography Open Database"}, "ground_state": {"method": "r²SCAN+rVV10", "program": "dft", "energy_above_hull_meV_per_atom": 186, "magnetic_order": "none"}, "notes_on_the_results": {"notes": ["By Löwdin's projections, N's p orbital along the axis of Vzz holds 1.54 electrons, and the two across it 1.25 each on average. These counts move charge from anions to cations, so they compare only between sites with like neighbours, and to about 0.03 electron. In our tests such counts followed large changes of a gradient, but not always those of about 10%."]}, "run_times": {"this_property": ["r²SCAN+rVV10 single point with electric field gradients (44 atoms, 96 k-points): 15 s on 16 vCPUs (Intel Xeon).", "r²SCAN+rVV10 single point (44 atoms, 96 k-points): 24 s on 16 vCPUs (Intel Xeon).", "Together these used 10 vCPU-minutes."]}}